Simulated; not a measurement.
{"formula": "BaCu2Ga2", "space_group": "I4/mmm", "property": "plasma frequency and Fermi velocity", "method": {"name": "r²SCAN", "program": "The DFT code and BoltzTraP2 26.3.1", "known_error": "In our tests on 28 metals, its plasma frequencies missed the measured ones by 13% in the median and were mostly too high, most of all in the magnets Fe and FeSn, at 1.7 and 2.6 times the measured."}, "notes": ["BoltzTraP2 interpolated the bands from 180 irreducible k-points. The sums over the Fermi surface are at 300 K, without spin–orbit coupling. The plasma frequency is Drude's, unscreened. All electrons are taken to have one mean free path λ, which isn't calculated. Correlations that make electrons heavier are left out."], "caution": "The crystal's structure or ground state is in some doubt; see the notes after the results.", "values": {"plasma_frequency_eV": 4.87, "rms_fermi_velocity_1e5_m_per_s": 6.89, "resistivity_times_mean_free_path_1e-16_ohm_m2": 15.4, "lowest_plasma_frequency_eV": 4.05, "highest_plasma_frequency_eV": 5.23, "resistivity_times_mean_free_path_along_best_axis_1e-16_ohm_m2": 13.2, "resistivity_times_mean_free_path_along_worst_axis_1e-16_ohm_m2": 22.9}, "structure": {"cell": {"a": 4.386, "c": 11.221}, "sites": [["Ba", "2a", 0, 0, 0], ["Cu", "4d", 0, 0.5, 0.25], ["Ga", "4e", 0, 0, 0.3422]], "relaxed_in": "r²SCAN", "starting_structure": "a calculated one from the Open Quantum Materials Database"}, "ground_state": {"method": "r²SCAN", "program": "dft", "energy_above_hull_meV_per_atom": 76, "magnetic_order": "none"}, "notes_on_the_results": {"notes": ["The plasma frequency is 5.23 eV in the ab plane and 4.05 along c, with a root mean square of 4.87. On their own k-mesh, these sums have 0.41 states per eV and atom at the Fermi level.", "The resistivity times λ is 13.2 × 10⁻¹⁶ Ω m² in the ab plane and 22.9 along c, with a harmonic mean of 15.4.", "The remaining notes are on the crystal's structure and ground state.", "Another structure of this formula, one from Alexandria in space group C2/c, lies 39 meV per atom below the crystal."]}, "run_times": {"this_property": ["r²SCAN single point with band energies, 3 runs (5 atoms, 400 k-points): from 22 s (bands at 89 k-points) to 27 s (bands at 320 k-points) on 4 vCPUs (Intel Xeon), summing to 76 s.", "BoltzTraP2, band interpolation and Boltzmann transport, 2 runs (5 atoms, 4 bands): 10 s (89 irreducible k-points) and 10 s (180 irreducible k-points) on 4 vCPUs (Intel Xeon).", "Together these used 6.4 vCPU-minutes."]}}